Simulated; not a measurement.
{"material": "Hf0.5Zr0.5O2 with Si on 6.25% of the cation sites, as a (001) film at -1% biaxial strain", "series": ["Hf0.5Zr0.5O2 with 2 Si on cation sites, in a cell of 32 formula units, as a (001) film: the strain changes", "Fluorite oxides with 2 Si on cation sites, in a cell of 32 formula units, as a (001) film at -1% strain: the host changes", "Hf0.5Zr0.5O2 with 2 X on cation sites, in a cell of 32 formula units, as a (001) film at -1% strain: the element X changes"], "method": "Plane-wave PAW DFT in our DFT code, with static nuclei, in a neutral periodic cell of 32 formula units, Hf15Zr15Si2O64. Structures were searched with the learned potential PET-MAD, which also proposed the steps, and relaxed on r²SCAN+rVV10's forces at the k-point (¼, ¼, ¼). Values in r²SCAN, PBEsol and LDA are each relaxed again in that functional, on its own lattice, and HSE06's are single points on the r²SCAN+rVV10 structures. Energies, gaps and charges are taken on four k-points that include Γ, after a search for lower electronic states, which also tries spin in the main method, and in the others if the gap is narrow. A gap is between the last filled and the first empty level there, a defect's included. The smooth cutoff is centred at 570 eV, or 510 eV in HSE06. The film is a bulk cell with no surfaces, whose plane is held at this strain from the same composition's stress-free polar phase (positive is tensile). It can stretch and shear out of that plane. The polar phase's long axis is a, its polar and spacer layers alternate along b, and its polar axis is c. Space groups are those of the pure oxides. Each phase was tested for a plateau by relaxing its atoms further, towards 0.001 eV/Å, and then its cell if they moved, and any fall of over 0.5 meV per formula unit was kept. The cations are in one fixed quasi-random arrangement. Coordinations are Hoppe's effective ones, with their weighted bond lengths. The search for the tetragonal phase leans against forms in which Hf and Zr lose their eighth bond, and of two searches for a sevenfold phase, one that keeps it whole is preferred to one that half collapses. Each rival phase is clamped to the same plane, in the lowest of the orientations that fit it best. The polar phase has the film's named orientation, and is listed again in its own lowest one, which is the fair match for its rivals. Lattices are in the first one's axes. The orientations that are tried follow the pure phase's shape and symmetry, so with dopants or vacancies an untried one can lie lower. The other methods keep the main one's orientations, which needn't be their lowest, as the functionals differ in how far they favour a denser one. A phase that wasn't found may last in an orientation that fits less well. Two cells' levels are lined up by the mean electrostatic potential at their O atoms. There is no vibrational, surface or interface energy.", "known_errors": ["The checks against measurements give mean differences, for r²SCAN+rVV10 unless another method is named. Our marks were set beforehand. A value's is in brackets, and changes between compositions or stresses have to be within 50% of their size, with 80% going the right way.", "The polar phase's lattice constants, against measured ones of HfO2 with Ce, Y or Zr and of ZrO2: 0.6% off on 16 values (mark 1%). This met our marks.", "The HSE06 gap, against a film of Hf0.5Zr0.5O2: 6% too high on 1 value (mark 10%). This met our marks.", "The tetragonal phase's energy over the monoclinic's at 0 K, against the heats of that change in hot HfO2 and ZrO2: 28% too high on 2 values (mark 30%); the change is 98% off. This missed our marks.", "Whether the dopants with which one lab found a high remanent polarisation (Y, La, Sr, Ba, Nd, Sm and Er) favour polar over monoclinic HfO2, at 6.25%, more than those with a low one (Al, Ga, In, Mg, Co and Ni): 42 of 42 pairs go the right way. This met our marks. The order within either group wasn't tested.", "Which way HfO2's phases move with more Y, Sr, Ba, Mg or Ce, against experiment: 5 of 6 go the right way. This met our marks. The wrong one is Mg's.", "Other dopants weren't checked, nor the effects of vacancies or strain.", "VASP's r²SCAN+rVV10 differs by 6% on 23 energies (of 36 meV per formula unit on average).", "In undoped crystals, on 33 energies (of 47 meV per formula unit on average), the differences from the RPA are 6% for r²SCAN+rVV10, 33% for r²SCAN, 13% for PBEsol, 35% for LDA and 50% for HSE06.", "A doped cell's stress-free phases are searched twice, the second time harder. So a lower form may remain.", "Another quasi-random arrangement of the dopants changed 84 energies between phases by 24% on average, and 28 meV per formula unit at most."], "doubts": ["Some of these results are doubtful; see the notes after them."], "energy_over_the_monoclinic_phase_meV_per_formula_unit": {"antipolar orthorhombic (Pbca)": {"r²SCAN+rVV10": 28.0, "r²SCAN": 51.8, "PBEsol": 41.6, "LDA": 25.1, "HSE06": 68.5, "methods_agree_on_the_sign": "yes"}, "tetragonal (P4₂/nmc)": {"r²SCAN+rVV10": -13.4, "r²SCAN": 1.0, "PBEsol": 7.5, "LDA": -7.5, "HSE06": 17.2, "methods_agree_on_the_sign": "no"}, "best-oriented polar": {"r²SCAN+rVV10": 20.7, "r²SCAN": 34.7, "PBEsol": 31.6, "LDA": 21.2, "HSE06": 52.6, "methods_agree_on_the_sign": "yes"}}, "lowest_of_these": {"r²SCAN+rVV10": "tetragonal", "r²SCAN": "monoclinic or tetragonal (within 2 meV)", "PBEsol": "monoclinic", "LDA": "tetragonal", "HSE06": "monoclinic"}, "phases": {"polar orthorhombic (Pca2₁)": {"search": "PET-MAD relaxed 1 start, of which 0 kept this phase, and r²SCAN+rVV10 refined 1.", "not_found": "In r²SCAN+rVV10 it distorted past our own limits for counting it as that phase, or changed its variant. It ended 0.26 Å rms from the pure polar phase, with 3 atoms over 0.7 Å from its sites, and 24% of the way to the Pbcn phase. That end lies at +17.6 meV per formula unit from the monoclinic phase."}, "monoclinic (P2₁/c)": {"search": "PET-MAD relaxed 20 starts, of which 20 kept this phase, and r²SCAN+rVV10 refined 4.", "r²SCAN+rVV10": {"a_b_c_A": [5.241, 4.973, 5.377], "angles_deg": [90.2, 100.2, 90.0], "volume_per_cation_site_A3": 34.48, "by_element": {"Si": {"coordination": 4.4, "bond_A": 1.716, "bader_charge_e": 3.29}, "Hf": {"coordination": 6.5, "bond_A": 2.115, "bader_charge_e": 2.72}, "Zr": {"coordination": 6.4, "bond_A": 2.128, "bader_charge_e": 2.69}, "O": {"coordination": 3.1, "bond_A": 2.075, "bader_charge_e": -1.37}}, "mean_stress_in_the_plane_GPa": -0.5}, "r²SCAN": {"a_b_c_A": [5.267, 4.984, 5.393], "angles_deg": [90.2, 100.4, 90.0]}, "PBEsol": {"a_b_c_A": [5.23, 4.968, 5.363], "angles_deg": [90.4, 100.4, 90.0]}, "LDA": {"a_b_c_A": [5.174, 4.929, 5.319], "angles_deg": [90.4, 100.4, 90.0]}, "gap_eV": {"r²SCAN+rVV10": 4.53, "r²SCAN": 4.52, "PBEsol": 3.9, "LDA": 3.89, "HSE06": 5.67}}, "antipolar orthorhombic (Pbca)": {"search": "PET-MAD relaxed 18 starts, of which 18 kept this phase, and r²SCAN+rVV10 refined 4.", "r²SCAN+rVV10": {"a_b_c_A": [5.241, 4.973, 5.056], "angles_deg": [90.0, 90.3, 90.0], "volume_per_cation_site_A3": 32.94, "by_element": {"Si": {"coordination": 4.6, "bond_A": 1.763, "bader_charge_e": 3.27}, "Hf": {"coordination": 6.8, "bond_A": 2.133, "bader_charge_e": 2.73}, "Zr": {"coordination": 6.7, "bond_A": 2.145, "bader_charge_e": 2.69}, "O": {"coordination": 3.2, "bond_A": 2.094, "bader_charge_e": -1.37}}, "mean_stress_in_the_plane_GPa": 1.1}, "r²SCAN": {"a_b_c_A": [5.267, 4.984, 5.066], "angles_deg": [90.0, 90.3, 90.0]}, "PBEsol": {"a_b_c_A": [5.23, 4.968, 5.05], "angles_deg": [90.0, 90.3, 90.0]}, "LDA": {"a_b_c_A": [5.174, 4.929, 5.011], "angles_deg": [90.0, 90.2, 90.0]}, "gap_eV": {"r²SCAN+rVV10": 4.14, "r²SCAN": 4.13, "PBEsol": 3.6, "LDA": 3.6, "HSE06": 5.26}}, "tetragonal (P4₂/nmc)": {"search": "PET-MAD relaxed 25 starts, of which 25 kept this phase, and r²SCAN+rVV10 refined 2.", "r²SCAN+rVV10": {"a_b_c_A": [5.241, 4.973, 5.073], "angles_deg": [89.8, 86.9, 90.0], "volume_per_cation_site_A3": 33.01, "by_element": {"Si": {"coordination": 4.0, "bond_A": 1.665, "bader_charge_e": 3.31}, "Hf": {"coordination": 6.2, "bond_A": 2.107, "bader_charge_e": 2.73}, "Zr": {"coordination": 6.6, "bond_A": 2.139, "bader_charge_e": 2.7}, "O": {"coordination": 3.0, "bond_A": 2.066, "bader_charge_e": -1.38}}, "mean_stress_in_the_plane_GPa": -3.4, "rms_shift_from_the_pure_phase_A": 0.28, "share_of_Hf_and_Zr_with_eight_bonds_of_those_that_vacancies_allow": 0.47}, "r²SCAN": {"a_b_c_A": [5.267, 4.984, 5.083], "angles_deg": [89.8, 86.7, 90.0]}, "PBEsol": {"a_b_c_A": [5.23, 4.968, 5.068], "angles_deg": [89.8, 86.6, 90.0]}, "LDA": {"a_b_c_A": [5.174, 4.929, 5.024], "angles_deg": [90.0, 86.7, 90.0]}, "gap_eV": {"r²SCAN+rVV10": 4.72, "r²SCAN": 4.73, "PBEsol": 4.19, "LDA": 4.22, "HSE06": 5.88}}, "best-oriented polar": {"search": "PET-MAD relaxed 18 starts, of which 17 kept this phase, and r²SCAN+rVV10 refined 3.", "r²SCAN+rVV10": {"a_b_c_A": [5.241, 4.973, 5.044], "angles_deg": [90.6, 89.8, 90.0], "volume_per_cation_site_A3": 32.87, "by_element": {"Si": {"coordination": 5.3, "bond_A": 1.798, "bader_charge_e": 3.3}, "Hf": {"coordination": 6.4, "bond_A": 2.108, "bader_charge_e": 2.73}, "Zr": {"coordination": 6.6, "bond_A": 2.129, "bader_charge_e": 2.69}, "O": {"coordination": 3.1, "bond_A": 2.081, "bader_charge_e": -1.37}}, "mean_stress_in_the_plane_GPa": -4.0}, "r²SCAN": {"a_b_c_A": [5.267, 4.984, 5.054], "angles_deg": [90.5, 89.8, 90.0]}, "PBEsol": {"a_b_c_A": [5.23, 4.968, 5.038], "angles_deg": [90.7, 89.9, 90.0]}, "LDA": {"a_b_c_A": [5.174, 4.929, 5.002], "angles_deg": [90.8, 89.9, 90.0]}, "gap_eV": {"r²SCAN+rVV10": 4.58, "r²SCAN": 4.6, "PBEsol": 4.04, "LDA": 4.04, "HSE06": 5.73}}, "non-polar orthorhombic (Pbcn)": {"not_found": "It wasn't found without stress, so it wasn't tried as a film."}}, "r²SCAN+rVV10_structure_of_the_polar_start's_end": {"cell_A": [[10.482, 0.0, 0.0], [0.0, 9.945, 0.0], [-0.334, 0.049, 10.152]], "fractional_positions": {"Si": "0.0517 0.9600 0.9761; 0.2157 0.4916 0.2620", "Hf": "0.0125 0.0164 0.5096; 0.9842 0.2433 0.7665; 0.0094 0.5090 0.4870; 0.9888 0.7770 0.2664; 0.2609 0.2424 0.5053; 0.2570 0.7308 0.4781; 0.4783 0.2527 0.2544; 0.4797 0.2510 0.7573; 0.5337 0.5115 0.9971; 0.5080 0.5074 0.4934; 0.4822 0.7563 0.2564; 0.7298 0.0051 0.7567; 0.7634 0.2397 0.9983; 0.7650 0.2388 0.5070; 0.7803 0.7482 0.0037", "Zr": "0.9809 0.2379 0.2447; 0.0248 0.5104 0.0081; 0.9818 0.7393 0.7409; 0.2324 0.0152 0.2461; 0.2420 0.9967 0.7516; 0.2626 0.2526 0.0114; 0.2257 0.5083 0.7384; 0.2813 0.7238 0.9995; 0.5069 0.0105 0.9980; 0.5117 0.0146 0.5020; 0.4802 0.7375 0.7389; 0.7305 0.0197 0.2444; 0.7398 0.4944 0.2651; 0.7342 0.5113 0.7458; 0.7562 0.7448 0.4953", "O": "0.1410 0.1640 0.1421; 0.1119 0.1437 0.3876; 0.1392 0.1427 0.6403; 0.0843 0.1039 0.8987; 0.0730 0.4153 0.1923; 0.1834 0.4110 0.4159; 0.0643 0.4020 0.6564; 0.1673 0.3859 0.9001; 0.1987 0.5907 0.1201; 0.1125 0.6293 0.3497; 0.1256 0.6468 0.6095; 0.1186 0.6392 0.8720; 0.0653 0.9209 0.1353; 0.1498 0.8869 0.3892; 0.0700 0.9049 0.6726; 0.1822 0.8890 0.9222; 0.3837 0.1154 0.1318; 0.3574 0.1055 0.3813; 0.3860 0.1086 0.6324; 0.3478 0.1181 0.8816; 0.3123 0.3677 0.1937; 0.4291 0.3345 0.4367; 0.3154 0.3444 0.6768; 0.4318 0.3450 0.9392; 0.4396 0.6473 0.1001; 0.3466 0.5935 0.3453; 0.3740 0.6038 0.6063; 0.3705 0.5966 0.8630; 0.3144 0.8497 0.1682; 0.4143 0.8424 0.4241; 0.3109 0.8395 0.6550; 0.4215 0.8546 0.9000; 0.6270 0.1549 0.1237; 0.6124 0.1503 0.3755; 0.6345 0.1449 0.6273; 0.6008 0.1383 0.8745; 0.5679 0.4115 0.1825; 0.6750 0.4089 0.4389; 0.5607 0.4136 0.6768; 0.6807 0.4042 0.9139; 0.6847 0.6189 0.1145; 0.6071 0.6417 0.3682; 0.6270 0.6445 0.6174; 0.6196 0.6527 0.8706; 0.5673 0.9094 0.1701; 0.6664 0.9081 0.4203; 0.5646 0.9065 0.6725; 0.6820 0.9124 0.9341; 0.8739 0.1126 0.1265; 0.8637 0.1088 0.3784; 0.8877 0.1087 0.6270; 0.8420 0.1311 0.8595; 0.8288 0.3593 0.1592; 0.9135 0.3530 0.4109; 0.8203 0.3443 0.6762; 0.9319 0.3479 0.9307; 0.9428 0.6561 0.1117; 0.8654 0.6223 0.3653; 0.8802 0.6036 0.6161; 0.8687 0.6144 0.8734; 0.8170 0.8494 0.1863; 0.9201 0.8515 0.4401; 0.8122 0.8394 0.6785; 0.9358 0.8696 0.9136"}}, "notes_on_the_results": {"doubts": ["The cell that is listed as the monoclinic phase is strongly distorted, and lies 29% of the way to the tetragonal phase.", "The cell that is listed as tetragonal is so only on average. It has distorted with the cell's own period, and only 47% of the Hf and Zr that could have eight bonds keep them. An undistorted tetragonal phase would lie higher."]}, "run_times": ["one phase's search with PET-MAD, and its r²SCAN+rVV10 relaxations in our DFT code, 5 runs (96 atoms): 204 to 823 s each on 4 vCPUs (AMD EPYC).", "one phase's search with PET-MAD, and its r²SCAN+rVV10 relaxations in our DFT code, 5 runs (96 atoms): 282 to 672 s each on 8 vCPUs (AMD EPYC).", "tighter r²SCAN+rVV10 relaxations of the phases in our DFT code, 5 runs (96 atoms): 56 to 244 s each on 8 vCPUs (AMD EPYC, Intel Xeon).", "one phase's r²SCAN+rVV10 relaxations in our DFT code as a clamped film, with starts and steps from PET-MAD, 5 runs (96 atoms): 111 to 480 s each on 8 vCPUs (AMD EPYC, Intel Xeon).", "r²SCAN+rVV10 single points in our DFT code, with a search for lower electronic states and Bader charges (96 atoms): 1,475 s on 8 vCPUs (AMD EPYC 9755).", "the phases, bands and saddle relaxed again in r²SCAN, in our DFT code, with steps from PET-MAD (96 atoms): 635 s on 8 vCPUs (Intel Xeon).", "tighter r²SCAN relaxations of the phases in our DFT code (96 atoms): 841 s on 8 vCPUs (Intel Xeon).", "r²SCAN single points in our DFT code, with a search for lower electronic states (96 atoms): 424 s on 8 vCPUs (Intel Xeon).", "the phases, bands and saddle relaxed again in PBEsol, in our DFT code, with steps from PET-MAD (96 atoms): 348 s on 8 vCPUs (Intel Xeon).", "tighter PBEsol relaxations of the phases in our DFT code (96 atoms): 302 s on 8 vCPUs (Intel Xeon).", "PBEsol single points in our DFT code, with a search for lower electronic states (96 atoms): 140 s on 8 vCPUs (Intel Xeon).", "the phases, bands and saddle relaxed again in LDA, in our DFT code, with steps from PET-MAD (96 atoms): 1,212 s on 8 vCPUs (Intel Xeon).", "tighter LDA relaxations of the phases in our DFT code (96 atoms): 273 s on 8 vCPUs (Intel Xeon).", "LDA single points in our DFT code, with a search for lower electronic states (96 atoms): 185 s on 8 vCPUs (Intel Xeon).", "HSE06 single points in our DFT code, with a search for lower electronic states (96 atoms): 1,703 s on 16 vCPUs (Intel Xeon 6975P-C)."]}